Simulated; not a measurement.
{"formula": "NaLaCdCl6", "space_group": "P-31c", "property": "spin–orbit splittings at the band edges", "method": {"name": "r²SCAN with spin–orbit coupling", "program": "dft", "known_error": "In our tests on 11 semiconductors with no atom heavier than tellurium, r²SCAN's split-off energies were typically 5% under the measured ones (in Carrier and Wei, arXiv:cond-mat/0403409), while its gaps are usually too narrow, and its spin splittings have had only one test against measurement (Sakano et al., arXiv:1205.3005)."}, "notes": ["The bands, and so the gap, were made self-consistent with spin–orbit coupling, with no atom moved.", "The crystal has an inversion, which with time reversal keeps every level twofold, so no band's spins are split.", "The remaining notes are on the crystal's structure and ground state.", "The gap of a halide in r²SCAN+rVV10 is typically 25 to 35% too narrow, by our tests."], "values": {"r²SCAN_gap_without_the_coupling_eV": 4.92, "r²SCAN_gap_with_the_coupling_eV": 4.89, "valence_top_at": "Γ", "conduction_bottom_at": "Γ", "valence_spin_splitting_meV": 0, "valence_spin_splitting_coefficient_α_eV_Å": 0, "conduction_spin_splitting_meV": 0, "conduction_spin_splitting_coefficient_α_eV_Å": 0}, "structure": {"cell": {"a": 6.889, "c": 12.048}, "sites": [["Na", "2b", 0, 0, 0], ["La", "2c", "1/3", "2/3", 0.25], ["Cd", "2d", "2/3", "1/3", 0.25], ["Cl", "12i", 0.0185, 0.353, 0.6253]], "relaxed_in": "r²SCAN+rVV10", "starting_structure": "a calculated one from the Alexandria database"}, "ground_state": {"method": "r²SCAN+rVV10", "program": "dft", "energy_above_hull_meV_per_atom": 74, "magnetic_order": "none"}, "notes_on_the_results": {"notes": ["Without the coupling, neither edge is a threefold level that lies clear of the other bands, so no split-off energy is given."]}, "run_times": {"this_property": ["r²SCAN single point, 2 runs (18 atoms): 17 s (32 k-points) and 27 s (75 k-points) on 4 vCPUs (Intel Xeon).", "r²SCAN single point with band energies (18 atoms, 32 k-points, bands at 24 k-points): 10 s on 16 vCPUs (Intel Xeon).", "r²SCAN single point with band energies (18 atoms, 32 k-points, bands at 4 k-points): 17 s on 4 vCPUs (Intel Xeon).", "r²SCAN+SOC single point with band energies (18 atoms, 32 k-points, with a search for the band edges over many further k-points): 28 s on 16 vCPUs (Intel Xeon).", "Together these used 14 vCPU-minutes."]}}